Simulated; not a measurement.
{"formula": "CaCuN", "space_group": "P4_2/mmc", "property": "point defect", "of": {"defect": "O on N's site"}, "method": {"name": "HSE06 supercell at one k-point, with the atoms held where r²SCAN left them after a search in PBEsol, and corrected for its size", "program": "VASP 6.6.1, with our DFT code for the band gap and the permittivities, and pydefect 0.10.1 for the correction"}, "notes": ["Charges from +1 to −1 were calculated, in a supercell of 48 atoms whose images lie 10.0 Å apart. There, at one mean-value k-point, away from Γ, VASP relaxed nine defect structures with PBEsol, and then, with r²SCAN, the best at each charge that the defect held. A relaxation stops, often at its first step in the second functional, once it is predicted to gain under 4 meV more in the first or 8 meV in the second, and that gain is counted. One that runs out of steps may have up to 50 meV left. The size correction (after Kumagai and Oba) uses a static permittivity of 12.2 to 17.6 by axis, from our DFT code's perturbation theory with r²SCAN. That functional gives this crystal a direct gap of only 0.51 eV, so the permittivity is a rough one, from a coarse k-mesh that avoids the points of high symmetry.", "Only the nearest neighbours are listed, so longer bonds may be left out.", "A shallow level's depth isn't the hybrid's own, since the model takes its mass and permittivity from the study in r²SCAN."], "caution": "Some of these results are doubtful; see the notes after them.", "values": {"host_band_gap_eV": 1.38, "stable_charges": [1, 0], "further_charges_may_be_stable": true, "transition_levels": [{"charges": "+1/0", "above_valence_band_eV": 1.37, "below_conduction_band_eV": 0.01, "kind": "shallow donor"}]}, "structure": {"cell": {"a": 3.667, "c": 6.755}, "sites": [["Ca", "2e", 0, 0, 0.25], ["Cu", "2b", 0.5, 0.5, 0], ["N", "2c", 0, 0.5, 0]], "relaxed_in": "r²SCAN", "starting_structure": "a calculated one from the Alexandria database"}, "ground_state": {"method": "r²SCAN", "program": "our DFT code", "energy_above_hull_meV_per_atom": 0, "magnetic_order": "none"}, "notes_on_the_results": {"notes": ["VASP then ran HSE06 on two of the defect's structures and on the perfect cell, with the atoms held. Those are the states that were stable in r²SCAN or might become so, and the hybrid hasn't tested any other charge. The valence-band top is the perfect cell's highest level, moved by r²SCAN's step from its k-point to the true top, and the gap of 1.4 eV is HSE06's by our DFT code.", "As the Fermi level rises through the gap, the defect's charge goes from +1 to 0. (+1/0) is shallow: no deeper state of its electron was found, and a hydrogen-like model with a calculated band mass of 0.25 free-electron masses binds it by roughly 0.014 eV. No negative state was found to be stable in the gap.", "Counting from the valence-band top, the study from r²SCAN's energies, in the same gap, has (+1/0) shallow, about 0.014 eV from the conduction-band bottom by a hydrogen-like model.", "At a charge of +1, it has 2 Cu at 1.87 Å and 4 Ca at 2.51 Å, where N had 2 Cu at 1.83 Å and 4 Ca at 2.49 Å.", "In HSE06 some of the charge is in a band at a charge of 0, so that state is left out.", "At a charge of −1 the extra electrons spread widely from each of the search's usual starting structures that settled in PBEsol, whose conduction band lies too low. So three distorted starting structures were relaxed again at a k-point where that band lies 0.10 eV higher. None gave a settled structure with those electrons localised in the gap. A DX centre isn't ruled out.", "These further numbers aren't settled. A state at a charge of 0 isn't counted, since some of the charge is in a band. If it is counted, then by HSE06's own states, at +1 and 0, (+1/0) lies 0.46 eV inside the conduction band. The energy of so spread an electron depends on the cell. At its one k-point, the perfect crystal's lowest empty level lies 0.82 eV above the conduction-band bottom, and the electron gains up to 0.18 eV by exchange with itself.", "The remaining notes are on the crystal's structure and ground state.", "In r²SCAN, a gap as narrow as this crystal's is often half the real one, or less."], "on_the_method": {"known_error": "Twenty donors' levels were 0.13 eV from measured ones on average, but the eight deeper than 0.1 eV were 0.3 off and the worst 1.2."}}, "run_times": {"this_property": ["Our DFT code, r²SCAN single point (6 atoms, 100 k-points): 5 s on 4 vCPUs (Intel Xeon).", "Our DFT code, HSE06 single point with band energies (6 atoms, 216 k-points, bands at 2 k-points): 54 s on 16 vCPUs (Intel Xeon).", "Our DFT code, r²SCAN single point with band energies (6 atoms, 216 k-points, bands at 4 k-points): 5 s on 4 vCPUs (Intel Xeon).", "Our DFT code, r²SCAN DFPT permittivity and Born charges with their ground state (6 atoms, 108 k-points): 2.1 min on 4 vCPUs (Intel Xeon).", "Our DFT code, r²SCAN DFPT Γ-point phonons with their ground state (6 atoms, 108 k-points): 4.4 min on 4 vCPUs (Intel Xeon).", "pydefect, finite-size charge corrections, 9 runs: 2 to 3 s each on 4 vCPUs (AMD EPYC), summing to 23 s.", "Its runs, timed or not, include those on the perfect crystal, and the semilocal search for the defect's structures."]}}